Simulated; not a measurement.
{"formula": "Ba3Zn2P4", "space_group": "C2/m", "property": "surface energy and work function", "of": {"face": "(2 0 -1)", "termination": "half a plane of Ba, with P at 1.62 Å beneath it as cut"}, "method": {"name": "r²SCAN+rVV10 on a slab", "program": "dft", "known_error": "In our r²SCAN tests, work functions were 0.2 eV too low on average and up to 0.7 (37 faces of 16 crystals), and five elements' mean surface energies within 21% of measurement; compounds' are untested."}, "notes": ["The surface stress is rough: in our test on one face of a metal, it went from 0.8 to 1.9 N/m with the mesh and the thickness.", "The cut leaves half of one plane on each side, and a face that ends in a whole plane can have very different values.", "The cut breaks 13.7 Ba–P (3.12 to 3.50 Å) bonds per nm², for the two new faces together.", "The slab is bare and stoichiometric. A learned potential (PET-OMat) chose its cut and starting positions, from which r²SCAN+rVV10 relaxed it. A reconstruction may have been missed, and no other thickness was tried."], "caution": "The crystal's structure or ground state is in some doubt; see the notes after the results.", "structure": {"cell": {"a": 16.504, "b": 4.348, "c": 6.996, "beta": 113.8}, "sites": [["Ba", "2a", 0, 0, 0], ["Ba", "4i", 0.1446, 0, 0.5783], ["Zn", "4i", 0.3299, 0, 0.0416], ["P", "4i", 0.2059, 0, 0.1545], ["P", "4i", 0.4874, 0, 0.3303]], "relaxed_in": "r²SCAN+rVV10", "starting_structure": "a calculated one, made by putting other elements into a structure from the Materials Project or the Crystallography Open Database and relaxing it with the learned potential PET-OMat", "slab": {"atoms": 54, "thickness_A": 18.9, "surface_cell": {"a": 8.7, "b": 8.67, "gamma": 75.5}}}, "values": {"surface_energy_J_per_m2": 0.67, "work_function_eV": 1.83, "tensile_surface_stress_averaged_over_directions_N_per_m": 0.5, "outer_atoms_move_out_from_slab_middle_A": {"Ba": -0.25}}, "ground_state": {"method": "r²SCAN+rVV10", "program": "dft", "energy_above_hull_meV_per_atom": 8, "magnetic_order": "none"}, "notes_on_the_results": {"notes": ["The remaining notes are on the crystal's structure and ground state.", "The ground state's bands, in r²SCAN+rVV10, touch or overlap only slightly, and that functional can close a real gap."]}, "run_times": {"this_property": ["The learned potential PET-OMat, first guess at the structure, which DFT may not use (9 atoms): 13 s on 4 vCPUs (AMD EPYC).", "The learned potential PET-OMat, screening and relaxations of candidate slabs, 3 runs (at most 112 atoms): from 30 s (1 face) to 4.8 min (15 faces) on 16 vCPUs, summing to 5.9 min.", "r²SCAN+rVV10 relaxation in a fixed cell, 3 runs (cell with vacuum): from 39 s (18 atoms, 54 k-points, 5 steps) to 2.2 min (54 atoms, 25 k-points, 4 steps) on 16 vCPUs (Intel Xeon), summing to 4.3 min.", "r²SCAN+rVV10 single point, 6 runs: from 34 s (18 atoms, 104 k-points, cell with vacuum) to 2.5 min (54 atoms, 49 k-points, cell with vacuum) on 16 vCPUs (Intel Xeon), summing to 7.0 min.", "Together these used 4.6 vCPU-hours.", "These runs were for 3 cuts of its faces together."]}}